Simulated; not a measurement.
{"formula": "CuNi2Se4", "space_group": "Cmmm", "property": "altermagnetism and spin splitting", "method": {"name": "r²SCAN", "program": "dft", "known_error": "Its classing of a given order agreed with a second analysis for all 137 antiferromagnets in our tests, so it is as sure as the calculated order and structure."}, "notes": ["The remaining notes are on the crystal's structure and ground state.", "Without a U, r²SCAN can turn an insulating sulfide or selenide with moments into a metal, as r²SCAN did GaV₄S₈ in our tests, though most such metals had no gap in HSE06 either."], "caution": "The crystal's structure or ground state is in some doubt; see the notes after the results.", "structure": {"cell": {"a": 6.968, "b": 10.288, "c": 7.105}, "sites": [["Cu", "4i", 0, 0.3594, 0], ["Ni", "4f", 0.25, 0.25, 0.5], ["Ni", "4k", 0, 0, 0.2546], ["Se", "4g", 0.2286, 0, 0], ["Se", "4h", 0.2344, 0, 0.5], ["Se", "8n", 0, 0.2333, 0.2786]], "relaxed_in": "r²SCAN", "starting_structure": "a calculated one, made by putting other elements into a structure from the Materials Project or the Crystallography Open Database and relaxing it with the learned potential PET-OMat"}, "values": {"is_altermagnet": false, "largest_spin_moment_within_a_sphere_μB": 0.35, "best_other_order_less_best_altermagnet_meV_per_magnetic_atom": -8.5}, "ground_state": {"method": "r²SCAN", "program": "dft", "energy_above_hull_meV_per_atom": 16, "magnetic_order": "antiferromagnetic"}, "notes_on_the_results": {"notes": ["In the calculated order, spins are parallel out to 3.48 Å, and opposed in all of the Ni1–Ni1 pairs at 5.14 Å and in all at 6.21 Å. That leaves out the Ni atoms with smaller moments. An element's sites are numbered as they come in the structure. The real crystal's pattern can be another.", "It isn't an altermagnet, since a translation takes one spin's atoms to the other's, which makes the two spins' bands the same at every k-point. Of the orders that were searched, the best altermagnet lies 8.5 meV per magnetic atom higher. That compares the best order of each sort on the structure and k-points of the search's rougher runs, and so leaves out what each gains by relaxing.", "The remaining notes are on the crystal's structure and ground state.", "The crystal lies 16 meV per atom above another structure of this formula, one from Alexandria in space group Fd-3m.", "DFT often gives a metal weak moments that the real one lacks, so this one's may not be real."]}}